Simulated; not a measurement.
{"formula": "ZnScAlS4", "space_group": "Imma", "property": "infrared spectrum", "method": {"name": "r²SCAN, from the harmonic vibrations at Γ and the Born charges", "program": "dft", "known_error": "In our tests of r²SCAN on 200 measured infrared and Raman lines of 41 crystals, half of the frequencies were within 1.6% and nine in ten within 7%, soft ones worst, but no intensity was compared with a measurement."}, "notes": ["By symmetry, the optical modes are 5Ag + 2B1g + 4B2g + 4B3g, seen in Raman spectra alone; 8B1u + 6B2u + 6B3u, seen in infrared spectra alone; and 4Au, seen in neither.", "Only a few kinds of bond are examined in naming a mode's motion, so it may also stretch others.", "The lines are at their harmonic, transverse frequencies. Stability away from Γ wasn't calculated. Intensities are areas, averaged over directions and for a mole of the formula as it's written. A relative one has the largest as 100, and is null where symmetry forbids the line. Brackets give the direction of the field that is absorbed. Only the main shares of the kinetic energy are given.", "The remaining notes are on the crystal's structure and ground state.", "The gap in r²SCAN is typically 20 to 30% too narrow, by our tests."], "structure": {"cell": {"a": 7.251, "b": 7.246, "c": 10.311}, "sites": [["Zn", "4e", 0, 0.25, 0.6263], ["Sc", "4c", 0.25, 0.25, 0.25], ["Al", "4a", 0, 0, 0], ["S", "8h", 0, 0.0051, 0.2365], ["S", "8i", 0.2276, 0.25, 0.0012]], "relaxed_in": "r²SCAN", "starting_structure": "a calculated one from the Alexandria database"}, "values": {"infrared_active_lines": 20, "strongest_line_cm-1": 298, "its_intensity_km_per_mol": 1066, "total_intensity_km_per_mol": 4280, "highest_polar_longitudinal_frequency_cm-1": 437, "lines": [{"frequency_cm-1": 97, "symmetry": "B3u (∥ a)", "relative_intensity": 0, "raman_active": false, "kinetic_energy": "Zn 47%, Sc 27%, S 25%"}, {"frequency_cm-1": 107, "symmetry": "B3u (∥ a)", "relative_intensity": 0, "raman_active": false, "kinetic_energy": "Sc 57%, S 33%"}, {"frequency_cm-1": 112, "symmetry": "Au", "relative_intensity": null, "raman_active": false, "kinetic_energy": "Sc 53%, S 38%"}, {"frequency_cm-1": 114, "symmetry": "B2u (∥ b)", "relative_intensity": 1, "raman_active": false, "kinetic_energy": "Zn 39%, S 36%, Al 21%"}, {"frequency_cm-1": 119, "symmetry": "B1u (∥ c)", "relative_intensity": 1, "raman_active": false, "kinetic_energy": "Zn 51%, S 25%, Sc 16%"}, {"frequency_cm-1": 120, "symmetry": "B2u (∥ b)", "relative_intensity": 0, "raman_active": false, "kinetic_energy": "S 39%, Al 37%, Sc 18%"}, {"frequency_cm-1": 120, "symmetry": "B2g", "relative_intensity": null, "raman_active": true, "kinetic_energy": "Zn 86%"}, {"frequency_cm-1": 129, "symmetry": "Ag", "relative_intensity": null, "raman_active": true, "kinetic_energy": "Zn 84%, S 16%"}, {"frequency_cm-1": 131, "symmetry": "B3g", "relative_intensity": null, "raman_active": true, "kinetic_energy": "Zn 78%, S 22%"}, {"frequency_cm-1": 161, "symmetry": "B1u (∥ c)", "relative_intensity": 1, "raman_active": false, "kinetic_energy": "Sc 49%, Al 30%, S 22%"}, {"frequency_cm-1": 170, "symmetry": "Au", "relative_intensity": null, "raman_active": false, "kinetic_energy": "Al 64%, S 21%"}, {"frequency_cm-1": 190, "symmetry": "B3g", "relative_intensity": null, "raman_active": true, "kinetic_energy": "S 89%"}, {"frequency_cm-1": 191, "symmetry": "B1g", "relative_intensity": null, "raman_active": true, "kinetic_energy": "S 100%"}, {"frequency_cm-1": 208, "symmetry": "Ag", "relative_intensity": null, "raman_active": true, "kinetic_energy": "S 94%"}, {"frequency_cm-1": 210, "symmetry": "B2g", "relative_intensity": null, "raman_active": true, "kinetic_energy": "S 93%"}, {"frequency_cm-1": 229, "symmetry": "B1g", "relative_intensity": null, "raman_active": true, "kinetic_energy": "S 100%"}, {"frequency_cm-1": 233, "symmetry": "B3u (∥ a)", "relative_intensity": 51, "raman_active": false, "kinetic_energy": "S 46%, Sc 27%, Zn 25%", "motion": "stretches Zn–S"}, {"frequency_cm-1": 257, "symmetry": "B2u (∥ b)", "relative_intensity": 0, "raman_active": false, "kinetic_energy": "S 56%, Sc 23%, Zn 21%", "motion": "stretches Zn–S"}, {"frequency_cm-1": 260, "symmetry": "B2g", "relative_intensity": null, "raman_active": true, "kinetic_energy": "S 95%"}, {"frequency_cm-1": 264, "symmetry": "B1u (∥ c)", "relative_intensity": 52, "raman_active": false, "kinetic_energy": "S 40%, Sc 33%, Zn 20%", "motion": "stretches Zn–S"}, {"frequency_cm-1": 265, "symmetry": "Au", "relative_intensity": null, "raman_active": false, "kinetic_energy": "S 66%, Al 26%", "motion": "stretches Al–S"}, {"frequency_cm-1": 267, "symmetry": "B3u (∥ a)", "relative_intensity": 24, "raman_active": false, "kinetic_energy": "S 61%, Sc 37%"}, {"frequency_cm-1": 273, "symmetry": "B1u (∥ c)", "relative_intensity": 36, "raman_active": false, "kinetic_energy": "S 53%, Al 29%", "motion": "stretches Al–S"}, {"frequency_cm-1": 274, "symmetry": "B2u (∥ b)", "relative_intensity": 2, "raman_active": false, "kinetic_energy": "S 51%, Al 46%", "motion": "stretches Al–S"}, {"frequency_cm-1": 275, "symmetry": "Ag", "relative_intensity": null, "raman_active": true, "kinetic_energy": "S 94%"}, {"frequency_cm-1": 283, "symmetry": "B3g", "relative_intensity": null, "raman_active": true, "kinetic_energy": "S 96%"}, {"frequency_cm-1": 286, "symmetry": "B3u (∥ a)", "relative_intensity": 36, "raman_active": false, "kinetic_energy": "S 55%, Al 28%"}, {"frequency_cm-1": 298, "symmetry": "B2u (∥ b)", "relative_intensity": 100, "raman_active": false, "kinetic_energy": "Al 64%, S 30%", "motion": "stretches Al–S"}, {"frequency_cm-1": 304, "symmetry": "B1u (∥ c)", "relative_intensity": 0, "raman_active": false, "kinetic_energy": "S 79%", "motion": "stretches Al–S"}, {"frequency_cm-1": 308, "symmetry": "Au", "relative_intensity": null, "raman_active": false, "kinetic_energy": "S 75%, Sc 23%"}, {"frequency_cm-1": 328, "symmetry": "B3g", "relative_intensity": null, "raman_active": true, "kinetic_energy": "S 93%", "motion": "stretches Zn–S"}, {"frequency_cm-1": 328, "symmetry": "Ag", "relative_intensity": null, "raman_active": true, "kinetic_energy": "S 97%", "motion": "stretches Zn–S"}, {"frequency_cm-1": 330, "symmetry": "B2g", "relative_intensity": null, "raman_active": true, "kinetic_energy": "S 98%"}, {"frequency_cm-1": 331, "symmetry": "B1u (∥ c)", "relative_intensity": 25, "raman_active": false, "kinetic_energy": "S 50%, Al 42%"}, {"frequency_cm-1": 381, "symmetry": "B3u (∥ a)", "relative_intensity": 26, "raman_active": false, "kinetic_energy": "Al 48%, S 32%, Sc 21%", "motion": "stretches Al–S"}, {"frequency_cm-1": 381, "symmetry": "B2u (∥ b)", "relative_intensity": 27, "raman_active": false, "kinetic_energy": "S 40%, Sc 38%, Al 21%"}, {"frequency_cm-1": 385, "symmetry": "Ag", "relative_intensity": null, "raman_active": true, "kinetic_energy": "S 100%", "motion": "stretches Zn–S"}, {"frequency_cm-1": 385, "symmetry": "B1u (∥ c)", "relative_intensity": 16, "raman_active": false, "kinetic_energy": "Al 45%, S 31%, Sc 23%", "motion": "stretches Al–S"}, {"frequency_cm-1": 406, "symmetry": "B1u (∥ c)", "relative_intensity": 2, "raman_active": false, "kinetic_energy": "S 51%, Sc 32%, Al 17%"}]}, "ground_state": {"method": "r²SCAN", "program": "dft", "energy_above_hull_meV_per_atom": 38, "magnetic_order": "none"}, "notes_on_the_results": {"notes": ["The Born charges, as means over directions and each element's atoms, are 2.42 for Zn, 3.70 for Sc, 3.14 for Al and −2.32 for S. A line's dipole needn't follow from the mean Born charges, since their principal values run from 3.19 to 4.73 for Sc."]}, "run_times": {"this_property": ["r²SCAN DFPT Γ-point phonons, permittivity and Born charges with their ground state (14 atoms, 108 k-points, further k-points of its own for the field's response): 47 s on 16 vCPUs (AMD EPYC)."]}}